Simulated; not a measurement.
{"formula": "Y2Mg3Fe2", "space_group": "Cmmm", "property": "plasma frequency and Fermi velocity", "method": {"name": "r²SCAN", "program": "The DFT code and BoltzTraP2 26.3.1", "known_error": "In our tests on 28 metals, its plasma frequencies missed the measured ones by 13% in the median and were mostly too high, most of all in the magnets Fe and FeSn, at 1.7 and 2.6 times the measured."}, "notes": ["BoltzTraP2 interpolated the bands from 2088 irreducible k-points. The sums over the Fermi surface are at 300 K, without spin–orbit coupling. The plasma frequency is Drude's, unscreened. All electrons are taken to have one mean free path λ, which isn't calculated. Correlations that make electrons heavier are left out.", "These are the figures of the magnetic order that is given, and can change much with that order.", "The remaining notes are on the crystal's structure and ground state.", "r²SCAN puts the magnetic metals Cr, Fe and Co too low in energy beside many of their compounds, so one that has been made can seem unstable, most of all where that element is among its competing phases.", "r²SCAN can give a metal moments that are too large, or that the real one lacks, and can choose the wrong order."], "values": {"plasma_frequency_eV": 3.23, "rms_fermi_velocity_1e5_m_per_s": 3.85, "resistivity_times_mean_free_path_1e-16_ohm_m2": 20.2, "lowest_plasma_frequency_eV": 2.03, "highest_plasma_frequency_eV": 3.84, "resistivity_times_mean_free_path_along_best_axis_1e-16_ohm_m2": 14.3, "resistivity_times_mean_free_path_along_worst_axis_1e-16_ohm_m2": 38.7}, "structure": {"cell": {"a": 4.016, "b": 21.41, "c": 3.674}, "sites": [["Y", "4i", 0, 0.1721, 0], ["Mg", "2a", 0, 0, 0], ["Mg", "4j", 0, 0.4212, 0.5], ["Fe", "4j", 0, 0.2806, 0.5]], "relaxed_in": "r²SCAN", "starting_structure": "a calculated one from the Open Quantum Materials Database"}, "ground_state": {"method": "r²SCAN", "program": "dft", "energy_above_hull_meV_per_atom": 113, "magnetic_order": "antiferromagnetic"}, "notes_on_the_results": {"notes": ["The plasma frequency is 3.84 eV along a, 3.54 along c and 2.03 along b, with a root mean square of 3.23. On their own k-mesh, these sums have 0.61 states per eV and atom at the Fermi level.", "The resistivity times λ is 14.3 × 10⁻¹⁶ Ω m² along a, 19.1 along c and 38.7 along b, with a harmonic mean of 20.2."]}, "run_times": {"this_property": ["r²SCAN single point with band energies, 13 runs (14 atoms, 288 k-points, spin-polarised): from 27 s (bands at 66 k-points) to 71 s (bands at 522 k-points) on 16 vCPUs (AMD EPYC), summing to 11 min.", "BoltzTraP2, band interpolation and Boltzmann transport, 5 runs (14 atoms): from 6 s (22 bands, 66 irreducible k-points) to 42 s (24 bands, 2,088 irreducible k-points) on 4 vCPUs (AMD EPYC), summing to 82 s.", "Together these used 3.0 vCPU-hours."]}}